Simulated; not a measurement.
{"formula": "Mg2FeNbO6", "space_group": "R3", "property": "band gap", "method": {"name": "HSE06, without phonons or spin–orbit coupling", "program": "dft", "known_error": "In our tests on 44 magnetic insulators of 3d metals, HSE06 missed the measured gap, mostly an edge of absorption, by 0.7 eV on average, and was usually too wide."}, "notes": ["Whether the gap is direct is judged in the zone of the magnetic cell, which is twice as large as the crystal's primitive cell and folds its bands.", "Excitations within a partly filled d shell can absorb light far below this gap.", "The remaining notes are on the crystal's structure and ground state.", "r²SCAN+U can choose the wrong magnetic order, or give one to a crystal that really has none."], "values": {"band_gap_eV": 3.93, "gap_type": "indirect", "least_direct_gap_eV": 4.11, "sizes_of_the_largest_moments_within_atomic_spheres_μB": {"Fe": 3.97, "O": 0.13}}, "structure": {"cell": {"a": 5.14, "c": 13.893}, "sites": [["Mg", "3a", 0, 0, 0], ["Mg", "3a", 0, 0, 0.4965], ["Fe", "3a", 0, 0, 0.7126], ["Nb", "3a", 0, 0, 0.2086], ["O", "9b", 0.0366, 0.3481, 0.2705], ["O", "9b", 0.0411, 0.6827, 0.7724]], "relaxed_in": "r²SCAN+U (U = 2.5 eV on Fe)", "starting_structure": "a calculated one from the Alexandria database"}, "ground_state": {"method": "r²SCAN+U", "program": "dft", "energy_above_hull_meV_per_atom": 33, "band_gap_eV": 2.89, "magnetic_order": "antiferromagnetic"}, "run_times": {"this_property": ["HSE06 single point with band energies (20 atoms, 32 k-points, bands at 5 k-points, spin-polarised): 2.1 min on 16 vCPUs (AMD EPYC)."]}}